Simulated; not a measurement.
{"formula": "Zr4In5Ga2", "space_group": "P2/m", "property": "plasma frequency and Fermi velocity", "method": {"name": "r²SCAN", "program": "The DFT code and BoltzTraP2 26.3.1", "known_error": "In our tests on 28 metals, its plasma frequencies missed the measured ones by 13% in the median and were mostly too high, most of all in the magnets Fe and FeSn, at 1.7 and 2.6 times the measured."}, "notes": ["BoltzTraP2 interpolated the bands from 258 irreducible k-points. The sums over the Fermi surface are at 300 K, without spin–orbit coupling. The plasma frequency is Drude's, unscreened. All electrons are taken to have one mean free path λ, which isn't calculated. Correlations that make electrons heavier are left out."], "structure": {"cell": {"a": 7.609, "b": 3.193, "c": 9.567, "beta": 94.46}, "sites": [["Zr", "2m", 0.2427, 0, 0.557], ["Zr", "2m", 0.3241, 0, 0.1289], ["In", "1b", 0, 0.5, 0], ["In", "2n", 0.0557, 0.5, 0.3103], ["In", "2n", 0.3219, 0.5, 0.8445], ["Ga", "2n", 0.4382, 0.5, 0.3691]], "relaxed_in": "r²SCAN", "starting_structure": "a calculated one from the Alexandria database"}, "values": {"plasma_frequency_eV": 2.4, "rms_fermi_velocity_1e5_m_per_s": 3.12, "resistivity_times_mean_free_path_1e-16_ohm_m2": 30.0, "lowest_plasma_frequency_eV": 1.65, "highest_plasma_frequency_eV": 3.09, "resistivity_times_mean_free_path_along_best_axis_1e-16_ohm_m2": 21.6, "resistivity_times_mean_free_path_along_worst_axis_1e-16_ohm_m2": 49.5}, "ground_state": {"method": "r²SCAN", "program": "dft", "energy_above_hull_meV_per_atom": 61, "magnetic_order": "none"}, "notes_on_the_results": {"notes": ["The plasma frequency is 3.09 eV along b, 2.24 at 24° from [101] and 1.65 at 11° from [10−1], with a root mean square of 2.40. On their own k-mesh, these sums have 0.48 states per eV and atom at the Fermi level.", "The resistivity times λ is 21.6 × 10⁻¹⁶ Ω m² along b, 29.9 at 19° from the normal to the bc plane and 49.5 at 19° from c, with a harmonic mean of 30.0."]}, "run_times": {"this_property": ["r²SCAN single point with band energies, 3 runs (11 atoms, 180 k-points): from 11 s (bands at 95 k-points) to 21 s (bands at 320 k-points) on 16 vCPUs (AMD EPYC), summing to 45 s.", "BoltzTraP2, band interpolation and Boltzmann transport, 2 runs (11 atoms, 5 bands): 3 s (95 irreducible k-points) and 3 s (258 irreducible k-points) on 4 vCPUs (Intel Xeon).", "Together these used 12 vCPU-minutes."]}}